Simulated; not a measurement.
{"formula": "BaHI3O9", "space_group": "P2_1/c", "property": "orbital make-up of the electronic states", "method": {"name": "r²SCAN, with Löwdin's projections of the states", "program": "our DFT code", "known_error": "In our tests on 61 crystals, our DFT code and VASP agreed within 0.05 eV on a centre and 1 point on a share nine times in ten, but another choice of orbitals often changes a share by 10 to 60% of itself, and typically moves a centre by 0.1 eV, or by 0.3 for an early metal's d and 0.7 for a metal's p."}, "notes": ["Our DFT code projects the states on free atoms' orbitals, made orthogonal by Löwdin's method, and our own script averages over energy, so counts and shares are approximate.", "A shell's centre is the mean energy of the middle 80% of its filled states, over all its element's atoms, and its marks are the means around their 10% and 90% points. Its count includes its share of the bonds, so a formally empty shell has one too.", "Energies are from the valence-band top, and states are counted down to −12 eV, or −17 for Ba 5p. A shell may have gaps between its marks, so its centre is a mean and needn't be a level. Weight in a distant band can pull a mark far out, and the centre too.", "The shares of the highest filled and the lowest empty state are means over any states that are degenerate with them. Those within 0.3 eV can differ, since a flatter band nearby can outweigh that state.", "The rest of the states lies in shells that aren't named, such as most elements' outer s, or in no orbital, as between the atoms. Most metals' empty p shells aren't projected on, so their neighbours' counts and shares take in part of that weight.", "The empty d shell of Ba is projected on for the shares, and not for the counts.", "The d shell of Ba is wide enough to take in part of the neighbours' states, so its weight in the filled states can be too high.", "These states are calculated without spin–orbit coupling, which would split Ba 5p and I 5p.", "The remaining notes are on the crystal's structure and ground state.", "The gap in r²SCAN is typically 20 to 30% too narrow, by our tests.", "With spin–orbit coupling a gap in r²SCAN is usually too narrow, so it needn't be nearer the real one than the gap without."], "caution": "Some of these results are doubtful; see the notes after them.", "structure": {"cell": {"a": 7.793, "b": 8.038, "c": 13.849, "beta": 92.76}, "sites": [["Ba", "4e", 0.1513, 0.2041, 0.001], ["H", "4e", 0.2817, 0.6635, 0.6759], ["I", "4e", 0.0299, 0.5095, 0.2318], ["I", "4e", 0.3219, 0.6696, 0.9667], ["I", "4e", 0.4335, 0.2054, 0.2715], ["O", "4e", 0.0071, 0.1889, 0.6701], ["O", "4e", 0.0527, 0.5469, 0.6526], ["O", "4e", 0.1623, 0.1031, 0.3287], ["O", "4e", 0.1804, 0.5526, 0.0415], ["O", "4e", 0.2329, 0.6277, 0.4874], ["O", "4e", 0.3375, 0.7019, 0.7367], ["O", "4e", 0.3378, 0.1005, 0.8045], ["O", "4e", 0.4031, 0.2152, 0.1421], ["O", "4e", 0.485, 0.1758, 0.4524]], "relaxed_in": "r²SCAN", "starting_structure": "a measured one from the Crystallography Open Database"}, "values": {"filled_shells": {"Ba 5p": {"electrons_per_atom": 5.9, "centre_eV": -9.92, "lower_mark_eV": -10.6, "upper_mark_eV": -8.9}, "H 1s": {"electrons_per_atom": 0.3, "centre_eV": -6.6, "lower_mark_eV": -10.2, "upper_mark_eV": -2.9}, "I 5p": {"electrons_per_atom": 2.3, "centre_eV": -4.86, "lower_mark_eV": -7.7, "upper_mark_eV": -2.2}, "O 2p": {"electrons_per_atom": 5.0, "centre_eV": -2.17, "lower_mark_eV": -5.8, "upper_mark_eV": -0.5}}, "shares_within_0.3_eV_of_the_valence_band_top_percent": {"O 2p": 81, "I 5p": 7, "the rest": 11}, "shares_within_0.3_eV_of_the_conduction_band_bottom_percent": {"I 5p": 54, "O 2p": 31, "Ba 5d": 2, "the rest": 13}, "shares_of_the_highest_filled_state_percent": {"O 2p": 76, "I 5p": 9, "Ba 5d": 1, "the rest": 14}, "shares_of_the_lowest_empty_state_percent": {"I 5p": 55, "O 2p": 30, "Ba 5d": 1, "the rest": 13}}, "ground_state": {"method": "r²SCAN", "program": "our DFT code", "energy_above_hull_meV_per_atom": 0, "magnetic_order": "none"}, "notes_on_the_results": {"notes": ["What a shell has below the lowest energy that is counted, as in the 2s bands of N, O and F, is left out, so its count can be short. That limit may run through a band here, so the marks and centres of H 1s may depend on it.", "The highest energy at which Ba 5p holds most of the states is −9.44 eV, and the next band begins 2.15 eV above that.", "The remaining notes are on the crystal's structure and ground state.", "The ground state's band edges weren't searched for again with spin–orbit coupling, so its gap with that may be too wide."]}, "run_times": {"this_property": ["Our DFT code, r²SCAN single point with density of states, 2 runs (56 atoms, 36 k-points, 196-point k-mesh for the density of states): 3.0 to 3.3 min each on 16 vCPUs (AMD EPYC).", "Of these, the runs added for the analysis of the shells (methods run: r²SCAN) used 48 vCPU-minutes.", "Of these, the runs added for the analysis of the band edges (methods run: r²SCAN) used 53 vCPU-minutes.", "A calculation may also rest on runs that weren't added for it."]}}